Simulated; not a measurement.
{"material": "amorphous InGaZnO₄", "defect": "Ag in place of In", "method": "These results are calculated by density functional theory, in the hybrid HSE06 unless a key names another functional. The film is modelled by 6 periodic cells, with no surface, which were chosen from 8 for a low energy and a wide gap. First the learned potential PET-MAD-S 1.6 quenched them from the melt at about 60 K/ps, with springs to keep hot anions from pairing. r²SCAN then aged each by keeping whichever of over 100 local disturbances lowered it, and r²SCAN+rVV10 relaxed it to zero stress. Plain r²SCAN then relaxed its atoms once more. Each site is a random In atom of a cell. The film only relaxes about the defect, and isn't melted or annealed with it, so an impurity that was there during growth may be bonded otherwise. Our plane-wave PAW DFT code relaxed each charge at fixed volume and spin, first in r²SCAN (500 eV) from distorted starts and from the neighbouring charges' structures, and then in HSE06 (450 eV) from the best of those, at the k-point (¼, ¼, ¼), with Γ too for the band edges. Spin–orbit coupling and zero-point motion are left out. Charged cells have Kumagai and Oba's correction, and vertical levels that of Gake et al., both in our own code, with the film's dielectric constants from perturbation theory in r²SCAN, at Γ in one to three of its cells.", "known_error": "In our tests, mostly on vacancies, H and main-group guests in oxides and nitrides, a site's thermodynamic level in HSE06 moved by 0.05 eV in VASP at the same structures (root mean square), by 0.2 in a cell four times as large, and by 0.2 with 60% more starts, which moved a mean of six sites by 0.1. Most hardly moved, and a few by 1 eV or more. Those starts moved HSE06's vertical levels by 0.4 eV, and formation energies in both HSE06 and r²SCAN by 0.2, apart from two sites in Si₃N₄. Where we compared them, HSE06's gaps of such cells lay from about 1.5 eV under measured ones (SiO₂ and AlN) to about 1 over (Nb₂O₅), so whether a level near an edge is in a real film's gap isn't settled.", "check_against_measurements": "In HSE06, eleven vertical levels in amorphous oxides were 0.9 eV from measured absorption, photoemission and detrapping energies (root mean square), which misses our bar of 0.6, though an absorption also has the attraction that these leave out. The error in a change was 1.2 eV, against 2.1 for predicting none. HSE06's thermodynamic levels in two silicate glasses failed against redox potentials in melts: under 80% of pairs were in order, and changes were worse than predicting none. A melt compensates each charge and these cells don't, and the errors follow the defect's charge, by about 1 eV for each unit.", "definitions": "A level is the Fermi level at which two relaxed charges are equal in energy, whatever barrier lies between them. A vertical level keeps the atoms of its first charge, and has no attraction between electron and hole. Each method's edges are its own highest filled and lowest empty levels of the same cell with nothing added. They can be tail states, and they and the film's own traps can lie on the miscoordinated atoms that a fast quench leaves. U is the level at which a charge gains an electron less that at which it loses one. It is given only at sites where every carrier is on or beside the defect, and the spin on the Ag changes in both steps with no bond between anions made or broken, so its mean needn't be the difference of the mean levels. A carrier counts as spread if under about half of it lies in a sphere of 15 atoms' volume. So small a cell can't hold a shallow, hydrogen-like state. A state with no unpaired electron is spin-restricted. Each method has its own state of each charge, which is the lowest that it found, except that one with a spread carrier has to be 0.7 eV lower to count, and one with a carrier trapped elsewhere 0.5 eV. Charges that weren't tried can be lower, as the film itself can trap further carriers. A bond is any contact within 0.45 Å of the covalent radii's sum that no third atom bridges at over 80°. Formation energies have the Fermi level at the method's own valence edge, and exchange atoms with fcc Ag and tetragonal In. They leave out what the glass itself gained, where undoing the defect shows a gain. If the Ag held all the change, its formal valence would be the charge plus 3. An atom's spin or share is that in its Voronoi cell.", "charges_tried": ["+1", "0", "−1", "−2"], "site": "3 of 6", "place_angstrom": [2.09, 1.77, 6.79], "bonds_of_the_In_that_was_there_in_r2scan": "O at 2.13, O at 2.14, O at 2.17, O at 2.19, O at 2.20, O at 2.23 Å", "the_host_cells_atoms_by_number_of_bonds_in_r2scan": {"Ga": {"4": 9, "5": 6}, "In": {"5": 5, "6": 10}, "O": {"3": 24, "4": 36}, "Zn": {"4": 10, "5": 5}}, "structure_before_relaxing_made_from_the_r2scan_host": {"lattice_angstrom": [[11.193, -0.262, -0.136], [-0.263, 10.803, -0.078], [-0.131, -0.079, 10.673]], "positions_angstrom": {"Ga1": [0.13, 7.38, 0.63], "Ga2": [2.57, 9.74, 6.59], "Ga3": [3.86, 1.04, 4.49], "Ga4": [5.54, 6.13, 0.78], "Ga5": [6.96, 1.76, 7.5], "Ga6": [9.32, 9.32, 11.38], "Ga7": [7.17, 3.53, 2.09], "Ga8": [4.3, 9.15, 3.38], "Ga9": [9.48, 0.46, 6.67], "Ga10": [1.56, 3.1, 3.45], "Ga11": [9.74, 8.74, 3.86], "Ga12": [3.21, 8.13, 0.65], "Ga13": [6.94, 7.1, 3.56], "Ga14": [5.36, 2.3, 10.32], "Ga15": [8.97, 8.47, 6.85], "In16": [7.76, 2.2, 4.61], "In17": [4.68, 3.79, 7.03], "In18": [1.55, 6.71, 3.29], "In19": [4.29, 6.9, 5.77], "In20": [10.52, 3.91, 1.05], "In21": [4.56, 4.21, 3.6], "In22": [0.8, 10.43, 9.0], "In23": [10.08, 5.67, 8.34], "In24": [3.47, 1.12, 1.37], "In25": [7.38, 5.16, 6.05], "In26": [1.71, 4.87, 6.41], "In27": [4.36, 10.01, 8.98], "In28": [6.05, 9.75, 5.97], "In29": [10.47, 2.58, 8.89], "O30": [6.67, 5.79, 10.16], "O31": [5.87, 8.57, 9.52], "O32": [6.16, 5.68, 4.44], "O33": [0.9, 1.2, 2.87], "O34": [2.98, 0.22, 8.07], "O35": [9.38, 7.53, 10.98], "O36": [10.04, 7.03, 6.79], "O37": [8.85, 4.21, 4.88], "O38": [2.71, 8.86, 9.72], "O39": [5.22, -0.16, 4.45], "O40": [5.42, 5.82, 7.2], "O41": [2.51, 4.77, 2.8], "O42": [8.6, 4.72, 1.95], "O43": [3.66, 4.84, 5.39], "O44": [9.15, 9.92, 8.02], "O45": [8.77, 7.16, 3.83], "O46": [5.62, 4.69, 1.85], "O47": [3.22, 7.77, 4.12], "O48": [0.42, 6.83, 9.6], "O49": [-0.2, 3.56, 3.12], "O50": [3.35, 2.34, 3.22], "O51": [8.77, 1.85, 7.92], "O52": [-0.13, 6.12, 1.99], "O53": [9.45, 4.27, 9.84], "O54": [0.45, 5.91, 4.91], "O55": [8.03, 5.49, 7.95], "O56": [7.86, 10.2, 0.2], "O57": [9.86, 1.55, 5.19], "O58": [4.2, 8.91, 6.79], "O59": [9.37, 9.59, 5.44], "O60": [5.9, 2.95, 8.68], "O61": [3.92, 3.08, 0.32], "O62": [7.15, 2.77, 0.35], "O63": [11.04, 4.04, 7.35], "O64": [5.83, 8.32, 4.36], "O65": [7.58, 0.6, 5.98], "O66": [0.3, 1.29, 7.91], "O67": [6.65, 3.17, 6.26], "O68": [9.58, 9.92, 2.47], "O69": [3.78, 6.37, 0.36], "O70": [10.19, 1.86, 0.18], "O71": [6.25, 0.13, 8.1], "O72": [2.97, 10.47, 2.74], "O73": [1.63, 8.0, 1.54], "O74": [8.46, 1.89, 2.61], "O75": [1.28, 3.08, 5.32], "O76": [-0.26, 9.97, 10.75], "O77": [1.03, 9.05, 7.35], "O78": [1.89, 1.07, 10.51], "O79": [2.33, 6.77, 6.89], "O80": [4.07, 2.02, 6.03], "O81": [2.71, 3.54, 7.93], "O82": [0.37, 8.59, 4.12], "O83": [4.63, 8.82, 1.57], "O84": [7.16, 8.22, 7.02], "O85": [6.14, 2.79, 3.45], "O86": [6.78, 7.31, 1.72], "O87": [5.08, 0.62, 0.07], "O88": [1.14, 3.99, 0.0], "O89": [2.34, 0.1, 5.33], "Zn90": [9.83, 5.36, 3.58], "Zn91": [2.28, 2.82, 9.67], "Zn92": [7.39, 9.79, 8.87], "Zn93": [10.49, 3.36, 5.53], "Zn94": [0.44, 1.03, 1.0], "Zn95": [2.74, 4.76, 0.84], "Zn96": [8.29, 6.26, 0.84], "Zn97": [6.44, 6.92, 8.48], "Zn98": [6.34, 9.05, 0.74], "Zn99": [7.48, 4.16, 9.4], "Zn100": [1.2, 10.24, 3.52], "Zn101": [8.39, 1.27, 0.77], "Zn102": [10.22, 1.29, 3.25], "Zn103": [0.48, 7.66, 5.94], "Zn104": [1.86, 7.53, 8.55], "Ag105": [2.09, 1.77, 6.79]}}, "gap_in_hse06_ev": 2.7, "gap_in_r2scan_ev": 1.5, "levels": [{"charges": "+1/0", "above_valence_edge_in_hse06_ev": 0.45, "below_conduction_edge_in_hse06_ev": 2.25, "above_valence_edge_in_r2scan_ev": -0.06}, {"charges": "0/−1", "above_valence_edge_in_hse06_ev": 1.4, "below_conduction_edge_in_hse06_ev": 1.3, "above_valence_edge_in_r2scan_ev": 0.77}, {"charges": "−1/−2", "above_valence_edge_in_hse06_ev": 2.24, "below_conduction_edge_in_hse06_ev": 0.46, "above_valence_edge_in_r2scan_ev": 1.6}], "vertical_levels": [{"from_charge": "+1", "to_charge": "0", "above_valence_edge_in_hse06_ev": 1.48, "below_conduction_edge_in_hse06_ev": 1.22}, {"from_charge": "0", "to_charge": "−1", "above_valence_edge_in_hse06_ev": 2.62, "below_conduction_edge_in_hse06_ev": 0.08}, {"from_charge": "−1", "to_charge": "0", "above_valence_edge_in_hse06_ev": 0.37, "below_conduction_edge_in_hse06_ev": 2.33}, {"from_charge": "−1", "to_charge": "−2", "above_valence_edge_in_hse06_ev": 3.49, "below_conduction_edge_in_hse06_ev": -0.79, "notes_on_hse06": ["Here it lies within the conduction band."]}, {"from_charge": "−2", "to_charge": "−1", "above_valence_edge_in_hse06_ev": 0.91, "below_conduction_edge_in_hse06_ev": 1.8}], "u_by_charge_in_hse06_ev": {"0": 0.95, "−1": 0.84}, "states_in_hse06": [{"charge": "+1", "unpaired_electrons": 1, "carriers": "on or beside the defect", "lowest_of_the_charges_tried_at_fermi_levels": "below 0.45 eV", "formation_energy_in_r2scan_ev": 4.78, "correction_included_in_hse06_ev": 0.15, "bonds_of_the_added_Ag": "O at 1.95, O at 2.06, O at 2.06, O at 2.07, O at 2.19, O at 2.28 Å", "atoms_with_most_spin": [{"atom": "O81", "spin": 0.35, "from_the_added_atom_angstrom": 2.2, "bonds": "Zn at 1.96, In at 2.16, Ag at 2.19, In at 2.29 Å"}, {"atom": "Ag105", "spin": 0.29}, {"atom": "O89", "spin": 0.15, "from_the_added_atom_angstrom": 2.3, "bonds": "Ga at 1.83, Ga at 1.93, Zn at 2.07, Ag at 2.28 Å"}], "other_minima": [{"uncorrected_energy_over_this_in_hse06_ev": 0.16, "unpaired_electrons": 3, "carriers": "some trapped elsewhere in the film"}, {"uncorrected_energy_over_this_in_hse06_ev": 0.43, "unpaired_electrons": 1}, {"uncorrected_energy_over_this_in_hse06_ev": 0.53, "unpaired_electrons": 3}], "unpaired_electrons_tried_in_either_method": [1, 3], "starts": {"HSE06": 6, "r²SCAN": 20}, "largest_force_ev_per_angstrom": 0.008, "relaxed_positions_of_atoms_that_moved_over_0.15_angstrom": {"Ga9": [9.36, 0.43, 6.57], "O66": [0.45, 1.41, 7.93], "O80": [3.91, 2.02, 6.03]}}, {"charge": "0", "unpaired_electrons": 0, "carriers": "on or beside the defect", "lowest_of_the_charges_tried_at_fermi_levels": "above 0.45 eV and below 1.40 eV", "formation_energy_in_r2scan_ev": 4.73, "bonds_of_the_added_Ag": "O at 1.97, O at 2.05, O at 2.06, O at 2.06, O at 2.51, O at 2.54 Å", "other_minima": [{"uncorrected_energy_over_this_in_hse06_ev": 0.21, "unpaired_electrons": 2}], "unpaired_electrons_tried_in_either_method": [0, 2], "starts": {"HSE06": 2, "r²SCAN": 17}, "largest_force_ev_per_angstrom": 0.014, "relaxed_positions_of_atoms_that_moved_over_0.15_angstrom": {"O80": [3.85, 2.01, 6.08], "O81": [2.81, 3.85, 8.07], "O89": [2.36, -0.11, 5.19]}}, {"charge": "−1", "unpaired_electrons": 1, "carriers": "on or beside the defect", "lowest_of_the_charges_tried_at_fermi_levels": "above 1.40 eV and below 2.24 eV", "formation_energy_in_r2scan_ev": 5.5, "correction_included_in_hse06_ev": 0.12, "bonds_of_the_added_Ag": "O at 2.13, O at 2.17, O at 2.21, O at 2.21, O at 2.53, O at 2.56 Å", "atoms_with_most_spin": [{"atom": "Ag105", "spin": 0.47}, {"atom": "O80", "spin": 0.22, "from_the_added_atom_angstrom": 2.1, "bonds": "Ga at 1.82, In at 2.12, Ag at 2.13 Å"}, {"atom": "O75", "spin": 0.1, "from_the_added_atom_angstrom": 2.2, "bonds": "Ga at 1.88, Zn at 2.06, In at 2.11, Ag at 2.17 Å"}], "unpaired_electrons_tried_in_either_method": [1], "starts": {"HSE06": 1, "r²SCAN": 12}, "largest_force_ev_per_angstrom": 0.016, "relaxed_positions_of_atoms_that_moved_over_0.15_angstrom": {"Ga3": [3.83, 1.11, 4.64], "O64": [5.93, 8.51, 4.2], "O66": [0.13, 1.25, 7.91], "O72": [2.91, 10.28, 2.45], "O80": [4.01, 2.03, 6.19], "O81": [2.81, 3.88, 8.09], "O89": [2.44, -0.04, 5.18]}}, {"charge": "−2", "unpaired_electrons": 0, "carriers": "on or beside the defect", "lowest_of_the_charges_tried_at_fermi_levels": "above 2.24 eV", "formation_energy_in_r2scan_ev": 7.1, "correction_included_in_hse06_ev": 0.52, "bonds_of_the_added_Ag": "O at 2.25, O at 2.31, O at 2.38, O at 2.51, O at 2.52, Zn at 2.86 Å", "unpaired_electrons_tried_in_either_method": [0, 2], "starts": {"HSE06": 1, "r²SCAN": 11}, "largest_force_ev_per_angstrom": 0.011, "relaxed_positions_of_atoms_that_moved_over_0.15_angstrom": {"Ga3": [3.92, 1.21, 4.8], "Ga5": [6.77, 1.74, 7.43], "In29": [10.3, 2.53, 8.89], "O32": [6.1, 5.89, 4.48], "O39": [5.09, -0.09, 4.36], "O44": [8.98, 9.81, 7.99], "O47": [3.35, 7.69, 4.03], "O51": [8.58, 1.79, 8.01], "O64": [6.03, 8.64, 4.05], "O66": [-0.06, 1.15, 8.03], "O67": [6.75, 3.3, 6.35], "O72": [2.87, 10.23, 2.41], "O80": [4.52, 1.91, 6.34], "O81": [2.82, 3.87, 8.09], "O84": [7.08, 8.07, 6.73], "O85": [6.18, 2.92, 3.57], "Ag105": [1.86, 1.83, 6.96]}}]}